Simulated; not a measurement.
{"formula": "FrHg3F9", "space_group": "P6/mmm", "property": "optical response and colour of a metal", "method": {"name": "r²SCAN", "program": "dft", "known_error": "In our tests on 21 metals, its reflectance near 633 nm missed the measured one by 4 percentage points in the median, but by 19 to 28 in copper, TiN and AuAl₂, and in an earlier test by 38 in VN."}, "notes": ["The spectrum is that of independent particles, without local fields or spin–orbit coupling. The free electrons' damping isn't calculated, but taken as 0.1 eV. The transitions between bands are smeared by 0.1 eV, and their lifetimes, which would smooth peaks and dips, are left out.", "A reflectance is a flat surface's at normal incidence, and the colour is that of its mirror reflection in daylight. They and ε are means over polarisations. The film is free-standing and has that mean ε, and the sunlight is AM1.5G. The sphere is far smaller than the wavelength, and a value for a range is a mean over photon energy.", "The lowest plasmon is taken as the first energy at which ε₁ rises through zero with an ε₂ under 2, or under 5 if that zero is sharp. The strongest peak of energy loss can lie far higher.", "The remaining notes are on the crystal's structure and ground state.", "Nearly all the compounds of Fr from which the hull is built are copies of like elements' compounds, so a missing competing phase is likelier than usual."], "caution": "The crystal's structure or ground state is in some doubt; see the notes after the results.", "structure": {"cell": {"a": 8.227, "c": 4.306}, "sites": [["Fr", "1a", 0, 0, 0], ["Hg", "3g", 0.5, 0, 0.5], ["F", "3f", 0.5, 0, 0], ["F", "6m", 0.1966, 0.3932, 0.5]], "relaxed_in": "r²SCAN", "starting_structure": "a guess, made by putting other elements into another crystal's structure, with its cell estimated from like compounds, by learned potentials and a fit to DFT's volumes"}, "values": {"unscreened_plasma_energy_of_free_electrons_eV": 2.81, "least_unscreened_plasma_energy_over_polarisations_eV": 2.42, "polarisation_of_plasmon_and_onset": "along c", "lowest_plasmon_eV": 2.31, "interband_onset_eV": null, "width_of_clear_window_above_plasmon_eV": 2.42, "reflectance_percent": {"450 nm": 6, "550 nm": 16, "633 nm": 28, "650 nm": 29}, "permittivity_at_633_nm": {"ε1": 0.2, "ε2": 0.19}, "interband_ε2": {"0.5 eV": 7.5, "0.75 eV": 3.7, "1 eV": 1.5, "1.25 eV": 0.76, "1.5 eV": 0.22, "2 eV": 0.1, "3 eV": 0.69, "5 eV": 1.6}, "colour_CIELAB": {"L*": 48, "a*": 16, "b*": 33, "C*": 37}, "sunlight_absorbed_by_an_opaque_piece_percent": 52, "daylight_through_a_10_nm_film_percent": 96, "width_of_hyperbolic_range_eV": 0.47, "absorption_of_a_small_sphere_in_water_um2_per_um3": {"400 to 700 nm": 7.2, "700 to 1350 nm": 45}, "mean_interband_ε2_from_800_to_2500_nm": 2.3}, "ground_state": {"method": "r²SCAN", "program": "dft", "energy_above_hull_meV_per_atom": 27, "magnetic_order": "none"}, "notes_on_the_results": {"notes": ["The free electrons' plasma energy is 2.81 eV (2.4 across c and 3.5 along c). The plasmon is given for light polarised along c, where the crystal conducts best. With the transitions between bands, the lowest plasmon lies at 2.31 eV, where that polarisation's ε₁ rises through zero and ε₂, with the free electrons' part, is 0.29. By axis, the lowest plasmons are: 1.71 eV across c and 2.31 eV along c.", "Up to 8 eV, the mean ε₂ of the transitions between bands has local peaks of 1.0 at 2.8 eV and 1.7 at 5.1 eV. For light polarised along c, the ε₂ of the transitions between bands is already over 1 at 0.3 eV, the lowest energy that is looked at, so no onset is given. But it falls under 1 higher up. Counting only energies below 5 eV, it stays there longest from 1.31 eV, and that stretch ends at 4.73 eV. It stays under 1 from the plasmon up to 4.73 eV, which is a clear window of 2.42 eV.", "At 633 nm, by axis, ε is 0.90 + 0.17i across c and −1.2 + 0.24i along c. Depending on the polarisation, it reflects 0% across c and 82% along c, a contrast of 82 points.", "Between 0.5 and 5 eV, a small sphere of it in water absorbs with its most prominent peak at 1.60 eV, where its cross-section for each volume is 123 μm² per μm³ and ε is −3.4 + 0.46i for the polarisation that absorbs most. The sphere's plasmon needs ε₁ near −3.5 and a small ε₂.", "From 1.75 eV to 2.22 eV the crystal is hyperbolic: ε₁ is negative for one polarisation and positive for another, and in both larger in size than ε₂. The loss matters least at 1.95 eV, where ε is 0.87 + 0.17i across c and −1.2 + 0.24i along c. Its lower end is set by the positive ε₁, and just beyond it ε is 0.13 + 0.16i across c. Its upper end is set by the negative ε₁, and just beyond it ε is −0.23 + 0.25i along c.", "The remaining notes are on the crystal's structure and ground state.", "By the formula's charges, there are holes on its Hg or its anions, which r²SCAN may spread too far. So the real crystal may have moments or a gap, as most other salts with such holes do in our calculations."]}, "run_times": {"this_property": ["r²SCAN single point with independent-particle optics (13 atoms, 270 k-points, 73 empty bands, k·p interpolation between the k-points): 23 min on 16 vCPUs (Intel Xeon)."]}}